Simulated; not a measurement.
{"formula": "NiIrTe6", "space_group": "R-3", "property": "optical response and colour of a metal", "method": {"name": "r²SCAN", "program": "dft", "known_error": "In our tests on 21 metals, its reflectance near 633 nm missed the measured one by 4 percentage points in the median, but by 19 to 28 in copper, TiN and AuAl₂, and in an earlier test by 38 in VN."}, "notes": ["The spectrum is that of independent particles, without local fields or spin–orbit coupling. The free electrons' damping isn't calculated, but taken as 0.1 eV. The transitions between bands are smeared by 0.1 eV, and their lifetimes, which would smooth peaks and dips, are left out.", "A reflectance is a flat surface's at normal incidence, and the colour is that of its mirror reflection in daylight. They and ε are means over polarisations. The film is free-standing and has that mean ε, and the sunlight is AM1.5G. The sphere is far smaller than the wavelength, and a value for a range is a mean over photon energy.", "The lowest plasmon is taken as the first energy at which ε₁ rises through zero with an ε₂ under 2, or under 5 if that zero is sharp. The strongest peak of energy loss can lie far higher. Over 8 eV ε₁ often grazes zero, so the plasmon can be many eV wide, and another zero could have counted. Its energy hasn't been tested against measurement."], "values": {"unscreened_plasma_energy_of_free_electrons_eV": 3.75, "least_unscreened_plasma_energy_over_polarisations_eV": 3.31, "polarisation_of_plasmon_and_onset": "along c", "lowest_plasmon_eV": 18.2, "interband_onset_eV": null, "reflectance_percent": {"450 nm": 58, "550 nm": 63, "633 nm": 66, "650 nm": 66}, "permittivity_at_633_nm": {"ε1": -9.2, "ε2": 26}, "interband_ε2": {"0.5 eV": 67, "0.75 eV": 65, "1 eV": 59, "1.25 eV": 40, "1.5 eV": 34, "2 eV": 25, "3 eV": 15, "5 eV": 5.2}, "plasmonic_quality_−ε1/ε2_at_633_nm": 0.35, "colour_CIELAB": {"L*": 83, "a*": 1, "b*": 4, "C*": 4}, "sunlight_absorbed_by_an_opaque_piece_percent": 35, "daylight_through_a_10_nm_film_percent": 19, "width_of_hyperbolic_range_eV": 0.0, "absorption_of_a_small_sphere_in_water_um2_per_um3": {"400 to 700 nm": 14, "700 to 1350 nm": 3.5}, "mean_interband_ε2_from_800_to_2500_nm": 52}, "structure": {"cell": {"a": 6.518, "c": 16.079}, "sites": [["Ni", "3a", 0, 0, 0], ["Ir", "3b", 0, 0, 0.5], ["Te", "18f", 0.0035, 0.3095, 0.7485]], "relaxed_in": "r²SCAN", "starting_structure": "a calculated one from the Alexandria database"}, "ground_state": {"method": "r²SCAN", "program": "dft", "energy_above_hull_meV_per_atom": 122, "magnetic_order": "none"}, "notes_on_the_results": {"notes": ["The free electrons' plasma energy is 3.75 eV (3.3 across c and 4.5 along c). The plasmon is given for light polarised along c, where the crystal conducts best. With the transitions between bands, the lowest plasmon lies at 18.20 eV, where that polarisation's ε₁ rises through zero and ε₂, with the free electrons' part, is 0.48.", "Up to 8 eV, the mean ε₂ of the transitions between bands has a local peak of 6.0 at 5.8 eV. For light polarised along c, the ε₂ of the transitions between bands is already over 1 at 0.3 eV, the lowest energy that is looked at, so no onset is given. A clear window, in which it stays under 1 just above the plasmon, is looked for only where the plasmon lies under 5 eV.", "At 633 nm, depending on the polarisation, it reflects 63% across c and 71% along c, a contrast of 8 points.", "The absorption of a small sphere of it in water has no strong, clear peak between 0.5 and 5 eV, but rises to 92 μm² per μm³ by 5 eV. The sphere's plasmon needs ε₁ near −3.5 and a small ε₂.", "From 0.44 eV to 0.96 eV, ε₁ is negative for one polarisation and positive for another, and that is the widest of several such stretches. But to count as hyperbolic it has to be larger in size than ε₂ in both, and no such range is 0.05 eV wide. Within that stretch it comes nearest at 0.55 eV, where ε is 9.6 + 63i across c and −14 + 95i along c."]}, "run_times": {"this_property": ["r²SCAN single point with independent-particle optics (8 atoms, 324 k-points, 132 bands, k·p interpolation between the k-points): 3.0 min on 4 vCPUs (Intel Xeon)."]}}